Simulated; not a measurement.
{"formula": "CaLaFe2O6", "space_group": "Pmn2_1", "property": "relaxed structure and formation energy", "method": {"name": "r²SCAN", "program": "dft", "known_error": "On oxides and halides in our tests, it missed measured formation enthalpies by 0.07 eV per atom and volumes by 1% on average. Its competing phases and elements may have used any of our builds. Put on one zero, their energies agreed within 0.13 meV per atom in nine of ten, but about one magnetic run in fifty ended in another state."}, "notes": ["A learned potential took the relaxation's first steps, and DFT finished it. No distortion of lower symmetry was looked for, except any that an order of spins or orbitals brings, so the crystal may be unstable against one.", "The hull is built from a list of measured and predicted phases of these elements, in the same method. Most of those were relaxed by a learned potential and then loosely by DFT, which in a few left the potential's cell as it was.", "In our tests the cohesive energies of 22 transition metals missed by 0.4 eV per atom on average, and a compound carries its elements' errors in proportion.", "A label such as O1 counts that element's sites, in the structure's order.", "The relaxed crystal is itself among the listed phases, one from the Materials Project.", "Its gap is called direct or indirect in the zone of the magnetic cell, which is twice as large as the crystal's primitive cell and folds its bands.", "r²SCAN can choose the wrong magnetic order, or give one to a crystal that really has none."], "caution": "Some of these results are doubtful; see the notes after them.", "structure": {"cell": {"a": 7.607, "b": 5.527, "c": 5.417}, "sites": [["Ca", "2a", 0, 0.2043, 0], ["La", "2a", 0, 0.7161, 0.4844], ["Fe", "4b", 0.2474, 0.2486, 0.4889], ["O", "2a", 0, 0.2618, 0.5691], ["O", "2a", 0, 0.7604, 0.9335], ["O", "4b", 0.2115, 0.4534, 0.2109], ["O", "4b", 0.2174, 0.9611, 0.2662]], "relaxed_in": "r²SCAN", "before_relaxation": {"source": "a calculated one from the Materials Project", "space_group": "Pmn2_1", "cell": {"a": 7.812, "b": 5.523, "c": 5.521}, "sites": [["Ca", "2a", 0, 0.2136, 0], ["La", "2a", 0, 0.7223, 0.4842], ["Fe", "4b", 0.2492, 0.2499, 0.4901], ["O", "2a", 0, 0.2636, 0.5696], ["O", "2a", 0, 0.7667, 0.9191], ["O", "4b", 0.2081, 0.4673, 0.2074], ["O", "4b", 0.2116, 0.9721, 0.2683]]}}, "values": {"formation_energy_eV_per_atom": -2.529, "energy_above_hull_meV_per_atom": 5, "cohesive_energy_eV_per_atom": 5.77, "band_gap_eV": 0.26, "gap_is_direct": false, "least_direct_gap_eV": 0.4, "density_g_per_cm3": 5.64, "volume_Å3_per_atom": 11.39, "magnetic_order": "antiferromagnetic", "kind_of_order_is_decided_in_this_method": true, "net_moment_μB_per_formula_unit": 0.0, "dimensions_of_bonding": 3, "is_polar": true, "nearest_neighbours_Å": {"Fe–O": 1.9, "Ca–O": 2.36, "La–O": 2.44}, "neighbours": {"Ca": "10 O (8 at 2.36 to 2.66 and 2 at 3.09 to 3.10 Å) [2 more O at 3.29 Å]", "La": "10 O at 2.44 to 3.05 Å [2 more O at 3.18 Å]", "Fe": "6 O at 1.90 to 2.06 Å [FeO₆ octahedron]", "O1": "2 Fe at 1.93 Å (154° apart), 1 Ca at 2.36 Å and 2 La at 2.55 and 3.05 Å", "O2": "2 Fe at 1.95 Å (162° apart), 2 La at 2.45 and 2.99 Å and 2 Ca at 2.48 and 3.09 Å", "O3": "2 Fe at 1.90 and 2.06 Å (156° apart), 1 Ca at 2.41 Å and 2 La at 2.63 and 2.68 Å", "O4": "2 Fe at 1.92 and 2.01 Å (159° apart), 1 La at 2.44 Å and 2 Ca at 2.57 and 2.66 Å"}, "shortest_distances_of_other_pairs_Å": {"Ca–Fe": 3.16, "La–Fe": 3.2, "Ca–La": 3.76, "Fe–Fe": 3.76}, "lowest_mixture_of_other_formulas": [{"formula": "Ca3LaFe4O12", "space_group": "Pm", "share_of_atoms": 0.667, "formation_energy_eV_per_atom": -2.405, "structure_is_by_analogy": true}, {"formula": "LaFeO3", "space_group": "Pnma", "share_of_atoms": 0.333, "formation_energy_eV_per_atom": -2.79, "structure_is_from": "the Materials Project"}], "energy_above_that_mixture_meV_per_atom": 5}, "measured": ["Measured on CaLaFe2O6 (P-1): volume 12.11 Å³/atom (diffraction)."], "notes_on_the_results": {"notes": ["In r²SCAN+U the crystal comes out ferromagnetic instead.", "Through its 10 O, Ca shares faces with 2 La and 4 Fe, edges with 4 La and 4 Fe, and corners with 8 Ca. Through its 10 O, La shares faces with 2 Ca and 4 Fe, edges with 4 Ca and 4 Fe, and corners with 8 La. Through its 6 O, Fe shares faces with 2 Ca and 2 La, edges with 2 Ca and 2 La, and corners with 6 Fe (Fe–O–Fe 154 to 162°).", "The formation energy is relative to fcc Ca, double hcp La, ferromagnetic bcc Fe and O₂ molecules.", "Another structure of this formula, in space group P-1, lies 3 meV per atom above the crystal, which counts as a tie, and has nearly the same volume.", "In its magnetic order, a distortion strains the crystal by up to 0.2% and shifts atoms by up to 0.04 Å, which is averaged out in the structure that is given. Before that averaging, half of Fe has 6 O at 1.90 to 2.06 Å and half has 6 O at 1.89 to 2.07 Å.", "Without a U, the gap in r²SCAN of a compound with moments on an open d shell can be several times too narrow."]}, "run_times": {"relaxation_and_ground_state": ["r²SCAN single point, 7 runs (20 atoms): from 29 s (90 k-points, light settings) to 4.1 min (392 k-points, spin-polarised) on 4 vCPUs (Intel Xeon), summing to 8.7 min.", "r²SCAN single point, 21 runs (spin-polarised): from 19 s (20 atoms, 90 k-points, light settings) to 4.6 min (20 atoms, 512 k-points) on 16 vCPUs, summing to 23 min.", "r²SCAN relaxation (20 atoms, 200 k-points, spin-polarised, 6 steps): 2.6 min on 4 vCPUs (Intel Xeon 6975P-C).", "r²SCAN relaxation, 6 runs (spin-polarised): from 83 s (40 atoms, 96 k-points, 7 steps) to 3.5 min (20 atoms, 200 k-points, 11 steps) on 16 vCPUs (Intel Xeon), summing to 15 min.", "r²SCAN single point with band energies, 3 runs (40 atoms, 256 k-points, spin-polarised): from 4.8 min (bands at 30 k-points) to 9.0 min (bands at 107 k-points) on 16 vCPUs (Intel Xeon), summing to 19 min.", "Together these used 16 vCPU-hours."]}}